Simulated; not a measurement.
{"formula": "LiThNSe", "space_group": "R-3m", "property": "relaxed structure and formation energy", "method": {"name": "r²SCAN", "program": "our DFT code", "known_error": "On compounds other than oxides and halides in our tests, it missed measured formation enthalpies by 0.06 eV per atom and volumes by 1.6% on average. Its competing phases and elements may have used any of our builds. Put on one zero, their energies agreed within 0.13 meV per atom in nine of ten, but about one magnetic run in fifty ended in another state."}, "notes": ["A learned potential took the relaxation's first steps, and DFT finished it. No distortion of lower symmetry was looked for, except any that an order of spins or orbitals brings, so the crystal may be unstable against one.", "The values with spin–orbit coupling rest on a further run, with no atom moved. All the others leave it out. In our tests on ThN and ThTe, the coupling raised the formation energy by 0.01 eV per atom in our DFT code, but by 0.06 and 0.03 in VASP.", "The hull is built from a list of measured and predicted phases of these elements, in the same method. Most of those were relaxed by a learned potential and then loosely by DFT, which in a few left the potential's cell as it was.", "In our tests the cohesive energies of Th to Cm missed by up to 1 eV per atom.", "The formation energy is relative to bcc Li, fcc Th, N₂ molecules and trigonal Se.", "Our list of phases has no other structure of this formula, so none was compared.", "Thorium has no stable isotope, so this crystal is radioactive.", "The gap in r²SCAN is typically 20 to 30% too narrow, by our tests."], "values": {"formation_energy_eV_per_atom": -1.909, "energy_above_hull_meV_per_atom": 4, "cohesive_energy_eV_per_atom": 5.62, "band_gap_eV": 2.06, "gap_is_direct": false, "least_direct_gap_eV": 2.3, "density_g_per_cm3": 7.2, "volume_Å3_per_atom": 19.14, "magnetic_order": "none", "formation_energy_with_spin_orbit_eV_per_atom": -1.908, "band_gap_with_spin_orbit_eV": 2.0, "least_direct_gap_with_spin_orbit_eV": 2.23, "dimensions_of_bonding": 3, "is_polar": false, "nearest_neighbours_Å": {"Th–N": 2.35, "Li–Se": 2.5}, "neighbours": {"Li": "4 Se (3 at 2.50 and 1 at 2.62 Å) [LiSe₄ tetrahedron]", "Th": "4 N (1 at 2.35 and 3 at 2.42 Å) and 3 Se at 3.18 Å", "N": "4 Th (1 at 2.35 and 3 at 2.42 Å)", "Se": "4 Li (3 at 2.50 and 1 at 2.62 Å) and 3 Th at 3.18 Å"}, "shortest_distances_of_other_pairs_Å": {"Li–Li": 2.94, "Th–Th": 3.74, "Li–Th": 3.8}, "lowest_mixture_of_other_formulas": [{"formula": "Th2N2Se", "space_group": "P-3m1", "share_of_atoms": 0.625, "formation_energy_eV_per_atom": -2.203, "structure_is_from": "the Materials Project"}, {"formula": "Li2Se", "space_group": "Fm-3m", "share_of_atoms": 0.375, "formation_energy_eV_per_atom": -1.429, "structure_is_from": "the Materials Project"}], "energy_above_that_mixture_meV_per_atom": 4}, "structure": {"cell": {"a": 4.076, "c": 31.925}, "sites": [["Li", "6c", 0, 0, 0.1944], ["Th", "6c", 0, 0, 0.3788], ["N", "6c", 0, 0, 0.305], ["Se", "6c", 0, 0, 0.1123]], "relaxed_in": "r²SCAN", "before_relaxation": {"source": "a calculated one from the Alexandria database", "space_group": "R-3m", "cell": {"a": 4.085, "c": 31.97}, "sites": [["Li", "6c", 0, 0, 0.1945], ["Th", "6c", 0, 0, 0.3787], ["N", "6c", 0, 0, 0.305], ["Se", "6c", 0, 0, 0.1121]]}}, "notes_on_the_results": {"notes": ["Through its 4 Se, Li shares edges with 3 Li and 3 Th, and corners with 6 Li (Li–Se–Li 109°) and 6 Th. Through its 4 N and 3 Se, Th shares edges with 3 Li and 9 Th, and corners with 6 Li.", "No moments survive from a start with parallel spins.", "The band gap is indirect, from a point near k = (0.33, 0.33, 0.01) to Γ. The least direct gap lies at a point near k = (0.33, 0.33, 0.01). Here k is in the reciprocal axes of the conventional cell."]}, "run_times": {"relaxation_and_ground_state": ["The learned potential PET-MAD, first guess at the structure, which DFT may not use (8 atoms): 11 s on 4 vCPUs (AMD EPYC).", "Our DFT code, r²SCAN single point, 3 runs (8 atoms): from 6 s (49 k-points) to 17 s (100 k-points, spin-polarised) on 4 vCPUs (Intel Xeon), summing to 39 s.", "Our DFT code, r²SCAN relaxation (8 atoms, 100 k-points, 6 steps): 13 s on 4 vCPUs (Intel Xeon).", "Our DFT code, r²SCAN single point with band energies, 2 runs (8 atoms, 100 k-points): 9 s (bands at 12 k-points) and 12 s (bands at 60 k-points) on 4 vCPUs (Intel Xeon).", "Our DFT code, r²SCAN+SOC single point with band energies (8 atoms, 49 k-points, bands at 9 k-points): 19 s on 4 vCPUs (Intel Xeon).", "Together these used 6.9 vCPU-minutes."]}}